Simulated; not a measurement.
{"formula": "Gd(HF)(BF4)2F", "space_group": "P2_1/m", "property": "band gap and magnetic moments under pressure", "method": {"name": "r²SCAN, from cells of slightly less and more volume with the shape and atoms relaxed, at 0 K", "program": "dft", "known_error": "In our tests of r²SCAN on nine mostly stiff crystals without moments, the gap's dE/d ln V was on average 1.0 eV from the measured one and its dE/dP 7 meV per GPa, though a soft crystal's error per GPa can be many times that, and those tests say nothing of a magnet's slopes."}, "notes": ["The remaining notes are on the crystal's structure and ground state.", "The gap of a halide in r²SCAN is typically 25 to 35% too narrow, by our tests.", "r²SCAN can choose the wrong magnetic order, or give one to a crystal that really has none."], "caution": "The crystal's structure or ground state is in some doubt; see the notes after the results.", "values": {"gap_slope_with_pressure_meV_per_GPa": 103, "gap_slope_with_log_volume_eV": -4.99, "least_direct_gap_slope_with_log_volume_eV": -4.99, "log_moment_slope_with_log_volume": 0.0, "hydrostatic_bulk_modulus_GPa": 48.5}, "structure": {"cell": {"a": 7.03, "b": 5.759, "c": 8.648, "beta": 113.12}, "sites": [["Gd", "2e", 0.2307, 0.25, 0.1553], ["B", "2e", 0.4223, 0.25, 0.8107], ["B", "2e", 0.7399, 0.25, 0.5499], ["H", "2e", 0.9417, 0.25, 0.3559], ["F", "2a", 0, 0, 0], ["F", "2e", 0.2761, 0.25, 0.8852], ["F", "2e", 0.3311, 0.25, 0.6405], ["F", "2e", 0.5692, 0.25, 0.3966], ["F", "2e", 0.9212, 0.25, 0.5211], ["F", "2e", 0.9437, 0.25, 0.2453], ["F", "4f", 0.2642, 0.5521, 0.3566], ["F", "4f", 0.4488, 0.5516, 0.1304]], "relaxed_in": "r²SCAN", "starting_structure": "a guess, made by putting other elements into another crystal's structure, and relaxing or resizing it with learned potentials"}, "ground_state": {"method": "r²SCAN", "program": "dft", "energy_above_hull_meV_per_atom": 0, "band_gap_eV": 6.1, "magnetic_order": "antiferromagnetic", "kind_of_order_is_decided_in_this_method": false}, "notes_on_the_results": {"notes": ["With 2% less and more volume (steps of 0.02 in ln V), and the shape and atoms relaxed, in the same magnetic order, the pressure changes by +1.02 and −0.92 GPa, which is a bulk modulus of 48.5 GPa. Each 1% of volume changes a by 0.48%, b by 0.23% and c by 0.31%, and the angles too.", "The r²SCAN gap changes by +97 meV when squeezed and by −102 meV when stretched, so dE/d ln V is −4.99 eV and dE/dP is 102.7 meV per GPa.", "The gap stays direct, so the least direct gap has nearly the same slope.", "The integral of the spin density's size, which is 0.50 μB per atom, changes by −0.01% when squeezed and by +0.01% when stretched, so d ln m/d ln V is 0.00.", "The remaining notes are on the crystal's structure and ground state.", "The magnetic order is undecided, since the lowest states are too close to rank with confidence.", "The gap depends on the order: in r²SCAN and on the same k-points, another state, with a net moment of 7.0 μB per formula unit, has a gap that is 0.08 eV narrower."]}, "run_times": {"this_property": ["r²SCAN relaxation in a fixed cell, 9 runs (28 atoms, 144 k-points, spin-polarised): from 40 s (3 steps) to 2.1 min (6 steps) on 16 vCPUs, summing to 12 min.", "r²SCAN single point with band energies, 3 runs (28 atoms, 144 k-points, spin-polarised): from 59 s (bands at 61 k-points) to 2.4 min (bands at 28 k-points) on 16 vCPUs (Intel Xeon), summing to 4.5 min.", "Together these used 4.4 vCPU-hours."]}}